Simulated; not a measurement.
{"formula": "YIr3", "space_group": "R-3m", "property": "relaxed structure and formation energy", "method": {"name": "r²SCAN", "program": "our DFT code", "known_error": "On alloys and other crystals with few anions or none in our tests, it missed measured formation enthalpies by 0.05 eV per atom and volumes by 1.5% on average. Its competing phases and elements may have used one too. Put on one zero, their energies agreed within 0.13 meV per atom in nine of ten, but about one magnetic run in fifty ended in another state."}, "notes": ["A learned potential took the relaxation's first steps, and DFT finished it. No distortion of lower symmetry was looked for, except any that an order of spins or orbitals brings, so the crystal may be unstable against one.", "The values with spin–orbit coupling rest on a further run, with no atom moved. All the others leave it out. In our tests on six compounds, our DFT code and VASP differed by 0.01 eV per atom on average in the coupling's effect on the formation energy.", "The hull is built from a list of measured and predicted phases of these elements, in the same method. Most of those were relaxed by a learned potential and then loosely by DFT, which in a few left the potential's cell as it was.", "In our tests the cohesive energies of 22 transition metals missed by 0.4 eV per atom on average, and a compound carries its elements' errors in proportion.", "The states at the Fermi level are averaged over about 0.1 eV.", "A label such as Y1 counts that element's sites, in the structure's order.", "The formation energy is relative to hcp Y (ferromagnetic in r²SCAN, unlike the real metal; the moments lower it by about 40 meV per atom) and fcc Ir.", "A real form can lie above another if it is made at high pressure or temperature. DFT can also misrank two forms, as r²SCAN puts rutile above anatase, and hcp Co above bcc."], "values": {"formation_energy_eV_per_atom": -0.642, "energy_above_hull_meV_per_atom": 12, "cohesive_energy_eV_per_atom": 7.02, "band_gap_eV": 0.0, "states_at_fermi_level_per_eV_per_atom": 0.91, "unenhanced_sommerfeld_coefficient_mJ_per_K2_per_mol_of_atoms": 2.14, "density_g_per_cm3": 15.75, "volume_Å3_per_atom": 17.55, "magnetic_order": "none", "formation_energy_with_spin_orbit_eV_per_atom": -0.653, "band_gap_with_spin_orbit_eV": 0.0, "states_at_fermi_level_with_spin_orbit_per_eV_per_atom": 0.88, "dimensions_of_bonding": 3, "is_polar": false, "nearest_neighbours_Å": {"Ir–Ir": 2.61, "Y–Ir": 3.04}, "neighbours": {"Y1": "18 Ir (6 at 3.05 and 12 at 3.40 Å) and 2 Y at 3.64 Å", "Y2": "12 Ir (6 at 3.04, 3 at 3.13 and 3 at 3.32 Å) and 4 Y (3 at 3.37 and 1 at 3.64 Å)", "Ir1": "6 Ir at 2.69 Å and 6 Y at 3.13 Å [icosahedron]", "Ir2": "9 Ir (3 at 2.61, 3 at 2.64 and 3 at 3.05 Å) and 3 Y at 3.05 Å", "Ir3": "7 Ir at 2.61 to 2.69 Å and 5 Y (2 at 3.04, 1 at 3.32 and 2 at 3.40 Å) [icosahedron]"}, "lowest_mixture_of_other_formulas": [{"formula": "YIr2", "space_group": "Fd-3m", "share_of_atoms": 0.75, "formation_energy_eV_per_atom": -0.872, "structure_is_from": "the Materials Project"}, {"formula": "Ir", "share_of_atoms": 0.25}], "energy_above_that_mixture_meV_per_atom": 12}, "measured": ["Measured: band gap 0 eV (a metal, no gap)."], "structure": {"cell": {"a": 5.276, "c": 26.2}, "sites": [["Y", "3a", 0, 0, 0], ["Y", "6c", 0, 0, 0.1391], ["Ir", "3b", 0, 0, 0.5], ["Ir", "6c", 0, 0, 0.3325], ["Ir", "18h", 0.1658, 0.8342, 0.4151]], "relaxed_in": "r²SCAN", "before_relaxation": {"source": "a calculated one from the Materials Project", "space_group": "R-3m", "cell": {"a": 5.284, "c": 26.239}, "sites": [["Y", "3a", 0, 0, 0], ["Y", "6c", 0, 0, 0.1392], ["Ir", "3b", 0, 0, 0.5], ["Ir", "6c", 0, 0, 0.3324], ["Ir", "18h", 0.1657, 0.8343, 0.4151]]}}, "notes_on_the_results": {"notes": ["Another structure of this formula, one built by analogy with a form of YRh₃, in space group P6_3/mmc, lies 8 meV per atom below the crystal. That structure has a formation energy of −0.651 eV per atom and 17.5 Å³ per atom, and is listed with 24 atoms in its primitive cell. On its own mesh of k-points, that structure's gap is zero in r²SCAN.", "The relaxed crystal is itself among the listed phases, one from the Materials Project, and the Materials Project or the COD lists a sample in its space group.", "No lower state came from starting with parallel or opposed spins."]}, "run_times": {"relaxation_and_ground_state": ["Our DFT code, r²SCAN single point, 18 runs (12 atoms): from 9 s (196 k-points, light settings) to 21 s (196 k-points, spin-polarised, light settings) on 4 vCPUs (AMD EPYC), summing to 4.8 min.", "Our DFT code, r²SCAN single point, 3 runs (12 atoms, 196 k-points, spin-polarised, light settings): 20 to 30 s each on 16 vCPUs (AMD EPYC), summing to 79 s.", "Our DFT code, r²SCAN relaxation (12 atoms, 196 k-points, 6 steps): 8 s on 16 vCPUs (AMD EPYC).", "Our DFT code, r²SCAN single point with band energies (12 atoms, 256 k-points, bands at 150 k-points): 12 s on 16 vCPUs (AMD EPYC).", "Our DFT code, r²SCAN single point with density of states (12 atoms, 108 k-points, 864-point k-mesh for the density of states): 6 s on 16 vCPUs (AMD EPYC).", "Our DFT code, r²SCAN+SOC single point with density of states (12 atoms, 108 k-points, 864-point k-mesh for the density of states): 28 s on 16 vCPUs (AMD EPYC).", "Together these used 55 vCPU-minutes."]}}